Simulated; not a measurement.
{"fragment": "Ir(C2H4)2", "formula": "IrC4H8", "face": "Ir(100)", "about": "Part of a network of reactions for the thermal atomic layer deposition of Ir on itself. The slab was cut from the crystal at rev-vdW-DF2's lattice (a = 3.859 Å), and is 7.7 Å thick, with its lowest 60% of atoms held. In rev-vdW-DF2 its surface energy is 22% above that of the lowest face that was tried, (111). In rev-vdW-DF2's tests of this slab with Cl, CO and an adatom, a finer k-mesh than the energies' moved an energy of adsorption by up to 0.009 eV (0.5%), a wider cell (where the site was the same) by 0.02 eV (0.9%), and more held layers by 0.06 eV (3.3%), where the percentages are of those energies' mean size. This face is as it was cut. A real clean Ir(100) takes on a denser, nearly hexagonal top layer, which many adsorbates undo, and which wasn't calculated.", "method": "Plane-wave PAW DFT. rev-vdW-DF2 made the structures and vibrations, from starts that learned potentials proposed, and r²SCAN+rVV10, optB88-vdW and RPBE are single points on those structures. optB88-vdW is close kin to rev-vdW-DF2, so their agreement shows little, and RPBE has no dispersion, so it binds large fragments too weakly. A star marks what is adsorbed. Each fragment is alone in its cell on a clean face, where a film that grows is crowded and rough. Energies are electronic, with no zero-point energy unless they say so. The slab is Ir80, with its lowest 48 atoms held, in a cell of 1.19 nm² by 25 Å, with a dipole correction. Its k-mesh is 2×2 shifted for structures and 3×3 shifted for energies, which are extrapolated from a Gaussian smearing of 0.2 eV. Each energy had a search for lower electronic states. rev-vdW-DF2's also tested for a magnet, and the other methods have spin only where it found one. Free molecules and solids were relaxed in rev-vdW-DF2 too, in cells and meshes of their own, and each method has one cutoff for them and the slab. Atoms count as bonded within 1.22 times the sum of their covalent radii plus 0.1 Å, and hollows of different stacking aren't told apart. Wavenumbers are with the slab held still, so by the reduced mass the stretch of a bond to one of its atoms is too low, by up to about half where that atom is much the lighter.", "search": "The learned potential PET-MAD relaxed 112 starts, which were made by docking it at random sites. It then tried 96 changes to the lowest. Another learned potential relaxed 144 more starts. DFT relaxed 6 of the proposed structures. Its state came from none of those searches' starts, but from a second search or a saddle's descent.", "known_errors": ["Against 9 binding energies of H, O and small molecules on Ru, Rh and Ir, derived from measurements, the mean absolute error was 0.33 eV (29% of the mean size) in rev-vdW-DF2, 0.49 (43%) in r²SCAN+rVV10, 0.33 (29%) in optB88-vdW and 0.29 (25%) in RPBE. In rev-vdW-DF2, all of them were too strong. RPBE's error is mostly that of NH₃ and two alkanes, which it binds too weakly or not at all. In rev-vdW-DF2, 7 differences between them of over 0.2 eV (0.61 on average) were 25% off, and 100% had the right sign. So rev-vdW-DF2 missed our pass mark (0.2 eV and 25%, with differences under 50% off and 85% right in sign). Trends between faces are barely tested. No measured case had a halogen, a precursor or a large ligand, or was on Mo or a compound.", "In all 26 whole reactions that were checked against tabulated enthalpies (of metal halides, carbonyls and RuO₄), all four methods put the way from the gaseous precursor to the film too far uphill, by a mean 1.6 to 1.9 eV a molecule (47% to 57% of the mean size). Their spread doesn't show this error, and how it's shared among the steps is unknown.", "A random 75 early fragments were searched again, about three times as hard and from another seed. In rev-vdW-DF2 that found a state over 0.1 eV lower (3% of a mean formation energy) in 6 of them, by at most 0.8 eV. The larger ones among them had had about 50 to 65 starts on PET-MAD, where later ones have 112."], "first_starts_that_became_something_else_on_PET-MAD": {"Ir(CH2CH)(C2H4)* + H*": 7, "IrH(CH2CH)(C2H4)*": 4, "IrH(C2H4)(CH2C)* + H*": 1, "Ir(C2H4)* + C2H4*": 1}, "formation_energy_eV": {"reaction": "Ir(solid) + 4 CH4(g) → Ir(C2H4)2* + 4 H2(g)", "rev-vdW-DF2": 2.18, "r²SCAN+rVV10": 2.22, "optB88-vdW": 2.17, "RPBE": 3.57, "range": "1.40 eV, 55% of their mean size (0.05 eV without RPBE)", "signs": "agree"}, "in_rev-vdW-DF2": {"bonded": "Ir to 4 Ir; C to 1 Ir (×2)", "bonds_to_the_slab_Å": {"Ir1–Ir(s)": [2.58, 2.6, 2.66, 2.67], "C8–Ir(s)": [2.12], "C11–Ir(s)": [2.14]}, "own_bonds_Å": {"Ir1–C2": 2.17, "Ir1–C5": 2.11, "C2–C5": 1.42, "Ir1–H9": 1.97, "C8–H9": 1.16, "C8–C11": 1.5}, "bader_charge_e": -0.03, "bader_charges_e": {"Ir1": 0.17, "C2": -0.1, "C5": -0.14, "C8": -0.15, "C11": -0.11}, "work_function_eV": {"clean": 5.81, "with_it": 4.76}, "d_band_centre_of_the_bonded_atoms_when_clean_eV": -2.02, "largest_move_of_a_slab_atom_Å": 0.11, "wavenumbers_cm-1": "51 77 94 115 118 129 136 193 199 395 441 482 510 571 683 699 793 870 944 952 963 969 1028 1129 1174 1176 1184 1298 1371 1402 1456 2364 2946 2986 2993 3017 3019 3068 3103", "poses_and_their_eV_above_it_on_the_structures_mesh": [["Ir to 4 Ir; C to 1 Ir (×2)", 0.0], ["Ir to 4 Ir; C to 2 Ir; H to 1 Ir", 0.21], ["Ir to 4 Ir", 0.37], ["Ir to 4 Ir; C to 2 Ir; H to 1 Ir", 0.46], ["Ir to 4 Ir; C to 1 Ir; H to 1 Ir", 0.5]], "structure_Å": "Ir1 0.00 0.00 1.81; C2 -1.55 0.91 3.02; H3 -2.47 0.32 2.96; H4 -1.68 1.98 2.84; C5 -0.46 0.45 3.82; H6 0.25 1.18 4.22; H7 -0.56 -0.47 4.40; C8 1.99 -1.58 2.12; H9 1.52 -0.77 2.80; H10 1.65 -2.55 2.52; C11 3.48 -1.38 2.11; H12 4.02 -2.20 2.61; H13 3.80 -0.40 2.48; Ir(s) -1.39 1.30 0.04; Ir(s) -1.39 -1.45 0.06; Ir(s) 1.36 1.31 0.05; Ir(s) 1.39 -1.49 0.10; Ir(s) 4.07 -1.45 0.05"}, "notes_on_the_results": {"doubts": ["It is 0.21 eV higher in rev-vdW-DF2 in the lowest pose found with no bond past the usual limit."]}, "run_times": ["a search for a fragment's poses with the learned potential PET-MAD (93 atoms): 1,009 s on 16 vCPUs (AMD EPYC).", "relaxations with a learned potential, and not DFT (93 atoms): 37 s on one shared H100.", "rev-vdW-DF2 relaxation of a slab, 7 runs (80 to 93 atoms): 58 to 991 s each on 16 vCPUs (AMD EPYC, Intel Xeon).", "rev-vdW-DF2 single point on a slab, with a search for lower electronic states, 3 runs (80 to 93 atoms): 29 to 761 s each on 16 vCPUs (AMD EPYC, Intel Xeon).", "r²SCAN+rVV10 single point on a slab, with a search for lower electronic states, 2 runs (80 to 93 atoms): 193 to 560 s each on 16 vCPUs (AMD EPYC, Intel Xeon).", "optB88-vdW single point on a slab, with a search for lower electronic states, 2 runs (80 to 93 atoms): 49 to 150 s each on 16 vCPUs (AMD EPYC, Intel Xeon).", "RPBE single point on a slab, with a search for lower electronic states, 2 runs (80 to 93 atoms): 51 to 56 s each on 16 vCPUs (AMD EPYC).", "rev-vdW-DF2 force constants of an adsorbate by finite differences in the DFT code, 3 runs (93 atoms): 451 to 1,427 s each on 16 vCPUs (AMD EPYC, Intel Xeon)."]}